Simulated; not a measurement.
{"formula": "Y5Ge3", "space_group": "P6_3/mcm", "property": "Bader charges", "method": {"name": "r²SCAN, with Bader's analysis of an all-electron density by linearised augmented plane waves (LAPW), on the structure that was relaxed by PAW", "program": "The DFT code, after a first analysis in the DFT code", "known_error": "LAPW is used since a first analysis by PAW showed a very flat density between the atoms. There a small change of the density can create, remove or multiply the electrons outside the atoms, and the DFT code warns that even a small error or strain can change an atom's charge by over 1 e. We give no figure for LAPW's own error, and these values are for one functional, one volume and one k-mesh, and for its default basis. A larger basis can still change or remove a faint maximum."}, "notes": ["Sites are numbered by element in the order of the structure's list, and are given only where an element's atoms differ by 0.05 e or more.", "A Bader charge is not an oxidation state: in a salt it's usually smaller, and in an alloy it also counts how the atoms share the space.", "Our own script averages the atoms' charges, and gives any maximum of the density on a bond between two like atoms of a non-metal or metalloid to those atoms.", "Electrons between the atoms, as in an electride, count as an atom's unless the density has a maximum there."], "values": {"mean_charges_e": {"Y": 1.44, "Ge": -2.28}, "charges_of_unlike_sites_e": {"Y1": 1.5, "Y2": 1.39}, "mean_basin_volumes_Å3": {"Y": 18.6, "Ge": 34.9}, "electrons_outside_the_atoms_per_formula_unit": 0.34}, "structure": {"cell": {"a": 8.496, "c": 6.442}, "sites": [["Y", "4d", "1/3", "2/3", 0], ["Y", "6g", 0.2429, 0, 0.25], ["Ge", "6g", 0.6069, 0, 0.25]], "relaxed_in": "r²SCAN", "starting_structure": "a calculated one from the Materials Project"}, "ground_state": {"method": "r²SCAN", "program": "dft", "energy_above_hull_meV_per_atom": 0, "magnetic_order": "none"}, "notes_on_the_results": {"notes": ["The density has maxima away from the nuclei, whose 0.34 electrons per formula unit belong to no atom.", "Those maxima are faint: on the way to a nearby nucleus the density falls by at most 0.23%. The charges of a formula unit's atoms add up to the electrons outside the atoms, and so depend on them too.", "Without the faint maxima, the charge of one of Y's sites would be about 0.11 e lower, by a rough estimate that shares each maximum equally among its nearest atoms.", "No other run in this record confirms LAPW's figures."]}, "run_times": {"this_property": ["r²SCAN single point with Bader charges (16 atoms, 288 k-points): 58 s on 4 vCPUs (Intel Xeon).", "r²SCAN all-electron LAPW single point with Bader charges (16 atoms, 288 k-points): 1.9 min on 4 vCPUs (Intel Xeon).", "Together these used 12 vCPU-minutes."]}}